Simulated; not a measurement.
{"formula": "SrMg2As2", "space_group": "P-3m1", "property": "point defect", "of": {"defect": "Al on Mg's site"}, "method": {"name": "r²SCAN+rVV10 supercell at one k-point, searched from several starting structures in PBEsol, corrected for its size, and set against HSE06's band edges", "program": "VASP 6.6.1, with our DFT code for the band edges and the permittivity, and pydefect 0.10.1 for the correction"}, "notes": ["Charges from +1 to −1 were calculated, in a supercell of 50 atoms whose images lie 10.6 Å apart. There, at one mean-value k-point, away from Γ, VASP relaxed ten defect structures with PBEsol, and then, with r²SCAN+rVV10, the best at each charge that the defect held. A relaxation stops, often at its first step in the second functional, once it is predicted to gain under 4 meV more in the first or 8 meV in the second, and that gain is counted. One that runs out of steps may have up to 50 meV left. The size correction (after Kumagai and Oba) uses a static permittivity of 12.4 to 14.2 by axis.", "Only the nearest neighbours are listed, so longer bonds may be left out.", "The remaining notes are on the crystal's structure and ground state.", "The gap in r²SCAN+rVV10 is typically 20 to 30% too narrow, by our tests."], "caution": "Some of these results are doubtful; see the notes after them.", "structure": {"cell": {"a": 4.401, "c": 7.385}, "sites": [["Sr", "1a", 0, 0, 0], ["Mg", "2d", "1/3", "2/3", 0.3715], ["As", "2d", "1/3", "2/3", 0.738]], "relaxed_in": "r²SCAN+rVV10", "starting_structure": "a calculated one from the Materials Project"}, "values": {"host_band_gap_eV": 1.95, "stable_charges": [1, 0], "further_charges_may_be_stable": true, "transition_levels": [{"charges": "+1/0", "above_valence_band_eV": 1.92, "below_conduction_band_eV": 0.03, "kind": "shallow donor"}], "formation_energy_with_fermi_level_at_valence_band_top_eV": {"+1": -1.01, "0": 0.91}, "formation_energy_with_fermi_level_in_mid_gap_eV": -0.03, "growth_for_these_energies": {"favours_the_defect": "most", "chemical_potentials_from_elements_at_0_K_eV": {"Al": 0.0, "Mg": -0.74}, "in_equilibrium_with": ["elemental Al", "solid AlAs from the Materials Project", "solid Sr₃Al₂As₄ from the Materials Project"]}}, "ground_state": {"method": "r²SCAN+rVV10", "program": "our DFT code", "energy_above_hull_meV_per_atom": 0, "magnetic_order": "none"}, "notes_on_the_results": {"notes": ["Aligned by the mean electrostatic potential, HSE06's valence-band top lies 0.21 eV below r²SCAN+rVV10's, and its conduction-band bottom 0.06 eV above r²SCAN+rVV10's, whose gap is 1.68 eV with the supercell's settings. Unless it is said below, a deep level stays put while those edges move, so its depth changes by that edge's shift.", "The level (+1/0) is shallow: no deeper state of its electron was found by a search that began in PBEsol, and a hydrogen-like model with a calculated band mass of 0.38 free-electron masses binds it by roughly 0.03 eV.", "At a charge of +1, it has 4 As at 2.54 Å and 3 Mg at 3.19 Å, where Mg had 4 As at 2.67 to 2.71 Å and 3 Mg at 3.17 Å.", "At a charge of −1 the extra electrons spread widely from each of the search's usual starting structures that settled in PBEsol, whose conduction band lies too low. So four distorted starting structures were relaxed again at a k-point where that band lies 0.41 eV higher. None gave a settled structure with those electrons localised in the gap. A DX centre isn't ruled out.", "With the Fermi level less than 1.01 eV above the valence-band top its energy is below zero, so it would form until it had pushed the Fermi level back."], "on_the_method": {"known_error": "Twenty donors' levels were 0.15 eV from measured ones on average, but the seven deeper than 0.1 eV were 0.4 off and the worst 1.4; formation energies were 0.5 eV off for Schottky and Frenkel pairs, nearly all in halides, and a like calculation of neutral oxygen vacancies was 0.8 eV off."}}, "run_times": {"this_property": ["Our DFT code, r²SCAN single point, 2 runs (5 atoms): 6 s (75 k-points) and 7 s (375 k-points) on 4 vCPUs (AMD EPYC).", "Our DFT code, r²SCAN single point with band energies, 2 runs (5 atoms, 75 k-points): 7 s (bands at 25 k-points) and 9 s (bands at 69 k-points) on 4 vCPUs (AMD EPYC).", "Our DFT code, HSE06 single point with band energies (5 atoms, 75 k-points, bands at 4 k-points): 20 s on 16 vCPUs (AMD EPYC).", "Our DFT code, r²SCAN single point with band energies (5 atoms, 196 k-points, bands at 4 k-points): 6 s on 4 vCPUs (AMD EPYC).", "Our DFT code, r²SCAN DFPT Γ-point phonons, permittivity and Born charges with their ground state (5 atoms, 144 k-points, 320-point k-mesh for the density and further k-points of its own for the field's response): 20 s on 16 vCPUs (AMD EPYC).", "pydefect, finite-size charge corrections, 9 runs: 2 s each on 4 vCPUs (AMD EPYC), summing to 18 s.", "Its runs, timed or not, include those on the perfect crystal, and any on an element, but not those behind its hull of competing phases."]}}